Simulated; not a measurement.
{"material": "amorphous Ge₃₈Sb₂₂Te₄₀", "family": "selector and phase-change alloys", "design": {"base": "Te", "second": "Ge", "second_percent": 38, "third": "Sb", "third_percent": 22, "fourth": null, "fourth_percent": 0}, "nominal_atomic_percent": {"Ge": 38.0, "Sb": 22.0, "Te": 40.0}, "method": "One cell of this glass, which learned potentials quenched from the melt and DFT then relaxed. One cell's values scatter about the glass's. The melts were cooled under a load, which was chosen to bring six trial glasses near their measured densities. So fast a quench leaves more disorder than a real glass has, and the composition may really crystallise or unmix. VASP then calculated the cells in r²SCAN+rVV10 at one k-point, without spin. A cell counts as relaxed if no force is over 0.15 eV/Å. A learned potential proposes how the ions follow a strain or a field, and directions in which it slides are pinned. That can leave one cell's modulus a fifth too high. The moduli are Voigt's averages, an upper bound. Neighbours are counted within 0.4 Å of the sum of their covalent radii but not across four-membered rings, and their means are over the atoms. The mean bond length averages each kind of bond's median. The formation energy is from the elements' crystals and molecules, whose runs had their own cutoff and k-meshes, with no correction. The electrons' responses are plain r²SCAN's. The spectrum is of independent electrons on a finer mesh, with the empty bands raised by HSE06's shift. Tauc's line is fitted where α is 100,000 to 400,000 per cm. The index is at 1550 nm, from that spectrum alone. The index leaves out the defects' absorption, below the Tauc gap or under 0.25 eV in r²SCAN. A nearly gapless cell's index can be a fifth from the others'.", "check_against_measurements": {"summary": "Against measurements on chalcogenide films and glasses, this method's mean error, and its root-mean-square error in a change, were: density 3% low and 4% (32 cases, and 1 with no value); Young's modulus 14% low and 20% (32 cases); index 7% high and 11% (18 cases); dielectric constant κ 4% high and 24% (8 cases, and 2 with no value); Tauc gap 22% low and 29% (27 cases). Over amorphous materials of all sorts, they were 1% high and 2% for 50 bond lengths, and 1% high and 13% for 53 coordination numbers. Between like materials the Tauc gap did no better than predicting no change. There were too few cases to judge dielectric constant κ. No formation energy or thermal conductivity was compared.", "properties": {"density": {"bar": "met", "least_change_taken_as_resolved": "10%"}, "Young's modulus": {"bar": "missed, with an error in a change of 20%, against a bar of 13% and 44% for predicting no change", "least_change_taken_as_resolved": "22%"}, "refractive index": {"bar": "missed, with an error in a change of 11%, against a bar of 3.5% and 22% for predicting no change", "least_change_taken_as_resolved": "13%"}, "mean bond length": {"bar": "missed, with an error in a change of 2.7% among films, against a bar of 2% and 22% for predicting no change", "least_change_taken_as_resolved": "4%"}, "mean coordination number": {"bar": "missed, with an error in a change of 13% (15% among films), against a bar of 10% and 69% for predicting no change", "least_change_taken_as_resolved": "17%"}}, "failed": {"Tauc gap, between like materials": "an error in a change of 29%, against a bar of 9% and 24% for predicting no change"}}, "atoms_in_the_cell": {"Ge": 38, "Sb": 22, "Te": 40}, "density_g_per_cm3": 5.541, "youngs_modulus_gpa": 23.539, "mean_coordination": 3.04, "mean_bond_length_angstrom": 2.714, "formation_energy_ev_per_atom": 0.074, "refractive_index": 4.561, "bulk_modulus_gpa": 22.306, "shear_modulus_gpa": 8.889, "hse06_gap_between_levels_at_gamma_ev": 0.389, "failures": ["It gave no response to a field. Its gap in r²SCAN is under 0.25 eV, which is too narrow for a finite field."], "structure_from_the_learned_potential": {"cubic_cell_side_angstrom": 14.513, "positions_angstrom": {"Ge": [[0.465, 10.806, 8.93], [4.042, 6.643, 10.432], [13.909, 2.678, 5.672], [4.611, 0.169, 13.765], [8.073, 6.07, 11.663], [12.537, 7.003, 11.037], [1.186, 6.216, 4.924], [4.993, 12.666, 10.521], [12.593, 11.062, 3.995], [6.33, 9.765, 0.818], [12.592, 11.984, 12.205], [6.814, 13.792, 2.04], [5.689, 10.305, 13.02], [2.411, 5.992, 2.754], [11.73, 14.064, 5.992], [2.454, 9.413, 0.848], [9.791, 2.203, 1.754], [4.549, 7.099, 3.305], [2.167, 6.068, 13.324], [9.42, 0.109, 12.845], [1.85, 3.575, 13.078], [7.219, 4.678, 6.092], [6.419, 8.021, 7.319], [8.17, 2.403, 3.803], [4.436, 9.296, 2.25], [13.974, 1.341, 3.588], [2.66, 13.15, 13.184], [1.377, 7.215, 0.847], [13.244, 5.135, 2.798], [0.633, 8.538, 5.442], [0.85, 13.799, 4.112], [13.799, 14.165, 12.459], [14.323, 9.515, 3.331], [4.486, 7.479, 5.763], [8.083, 2.545, 9.772], [1.002, 9.817, 11.292], [9.029, 11.523, 4.545], [11.456, 10.055, 7.181]], "Sb": [[0.731, 4.33, 9.324], [1.528, 2.226, 7.195], [3.023, 0.384, 5.367], [13.297, 5.246, 5.444], [6.846, 5.908, 2.567], [3.031, 10.47, 13.022], [3.809, 11.321, 3.867], [1.361, 11.413, 2.311], [11.452, 0.467, 3.493], [14.365, 2.996, 1.495], [9.199, 10.27, 10.302], [13.381, 7.604, 1.586], [6.786, 8.826, 11.09], [11.6, 3.044, 11.65], [4.582, 0.814, 9.809], [10.673, 5.992, 14.463], [2.528, 3.323, 2.564], [14.339, 0.292, 8.51], [13.85, 12.459, 5.961], [8.899, 5.093, 9.208], [12.099, 1.741, 7.415], [6.323, 12.966, 6.863]], "Te": [[5.73, 3.396, 4.325], [11.934, 4.995, 9.287], [2.975, 5.502, 6.65], [4.671, 6.869, 13.074], [3.995, 3.263, 0.192], [6.015, 5.313, 8.375], [6.436, 12.83, 12.833], [10.127, 0.891, 10.147], [6.329, 2.246, 11.691], [11.805, 12.618, 2.05], [10.147, 11.962, 13.015], [4.236, 13.802, 1.829], [10.122, 7.835, 12.032], [3.481, 13.104, 7.537], [10.751, 9.299, 4.574], [8.041, 11.544, 1.58], [6.702, 10.442, 5.549], [0.672, 13.977, 0.15], [3.186, 3.841, 10.703], [9.346, 3.129, 6.117], [1.46, 13.189, 10.867], [12.494, 11.605, 9.614], [6.563, 1.523, 7.868], [2.914, 9.62, 6.109], [9.833, 12.641, 7.004], [13.139, 5.299, 13.182], [4.717, 9.347, 9.289], [8.049, 6.911, 4.961], [14.299, 2.037, 10.825], [9.511, 8.457, 8.116], [8.111, 7.915, 0.913], [13.74, 9.868, 13.243], [7.427, 12.583, 9.446], [11.718, 1.093, 13.971], [13.891, 8.423, 7.732], [1.328, 7.161, 10.992], [10.655, 4.817, 2.62], [7.462, 1.226, 0.513], [7.727, 14.38, 4.36], [9.033, 4.016, 13.298]]}}, "structure_relaxed_by_dft": {"cubic_cell_side_angstrom": 14.674, "positions_angstrom": {"Ge": [[0.452, 10.873, 8.925], [4.119, 6.603, 10.715], [14.09, 2.694, 5.87], [4.575, 0.144, 14.066], [8.16, 6.007, 11.625], [12.746, 7.029, 11.171], [1.205, 6.239, 4.957], [4.86, 13.015, 10.463], [12.741, 11.192, 4.172], [6.359, 9.983, 0.766], [12.835, 12.13, 12.324], [6.926, 14.111, 2.072], [5.679, 10.579, 13.124], [2.359, 6.103, 2.722], [11.964, 14.172, 6.216], [2.441, 9.573, 0.882], [9.96, 2.076, 1.81], [4.568, 7.154, 3.196], [2.058, 6.251, 13.531], [9.612, 0.037, 13.05], [1.719, 3.762, 13.316], [7.33, 4.814, 5.98], [6.561, 8.114, 7.227], [8.484, 2.409, 3.935], [4.488, 9.408, 2.218], [14.18, 1.333, 3.792], [2.655, 13.236, 13.527], [1.274, 7.403, 0.887], [13.35, 5.158, 2.834], [0.663, 8.56, 5.538], [0.895, 13.953, 4.3], [14.07, 14.315, 12.686], [14.442, 9.611, 3.439], [4.601, 7.394, 5.687], [8.238, 2.413, 9.814], [1.06, 9.955, 11.37], [9.193, 11.705, 4.461], [11.428, 10.328, 7.276]], "Sb": [[0.75, 4.418, 9.441], [1.557, 2.205, 7.423], [3.008, 0.35, 5.595], [13.473, 5.263, 5.507], [6.833, 5.939, 2.343], [3.018, 10.581, 13.2], [3.868, 11.379, 3.913], [1.365, 11.501, 2.421], [11.631, 0.535, 3.781], [14.513, 2.971, 1.665], [8.995, 10.523, 10.454], [13.438, 7.724, 1.684], [6.715, 8.911, 11.276], [11.79, 3.071, 11.769], [4.733, 1.018, 9.725], [10.72, 6.163, 14.506], [2.532, 3.438, 2.623], [14.472, 0.324, 8.78], [14.083, 12.551, 6.12], [9.035, 4.974, 9.203], [12.248, 1.724, 7.619], [6.193, 12.969, 6.802]], "Te": [[5.991, 3.383, 4.235], [12.182, 5.094, 9.346], [3.062, 5.412, 6.587], [4.566, 7.024, 13.386], [3.868, 3.252, 0.179], [6.239, 5.392, 8.333], [6.376, 13.097, 12.816], [10.28, 0.762, 10.384], [6.43, 2.229, 11.699], [11.807, 12.825, 2.315], [10.465, 12.12, 13.312], [4.33, 13.902, 1.952], [10.205, 7.777, 11.965], [3.362, 13.012, 7.551], [10.85, 9.436, 4.693], [8.086, 11.809, 1.468], [6.823, 10.547, 5.445], [0.559, 13.884, 0.31], [3.148, 3.898, 10.997], [9.499, 3.362, 6.263], [1.717, 13.457, 11.096], [12.667, 11.659, 9.753], [6.845, 1.434, 7.815], [3.02, 9.581, 6.111], [9.921, 12.777, 7.035], [13.208, 5.29, 13.391], [4.908, 9.374, 9.202], [8.096, 6.968, 4.709], [14.56, 2.114, 11.05], [9.444, 8.809, 8.285], [8.101, 8.073, 0.804], [13.918, 9.947, 13.32], [7.393, 12.728, 9.419], [11.983, 1.14, 14.002], [14.064, 8.539, 7.835], [1.372, 7.256, 11.114], [10.741, 4.711, 2.464], [7.403, 1.524, 0.634], [7.948, 14.526, 4.412], [9.185, 4.062, 13.333]]}}, "run_times": ["melt and quench on a learned NEP in LAMMPS, and an anneal on PET-MAD-S 1.6, 6 runs (100 atoms): 661 to 875 s each on 4 vCPUs (Intel Xeon).", "r²SCAN+rVV10 relaxation in VASP, 6 runs (100 atoms): 600 to 1,211 s each on 16 vCPUs (AMD EPYC, Intel Xeon).", "r²SCAN response to a field in VASP, 3 runs (100 atoms): 1,623 to 5,382 s each on 16 vCPUs (AMD EPYC, Intel Xeon).", "r²SCAN+rVV10 force constants in VASP, 3 runs (100 atoms): 457 to 482 s each on 16 vCPUs (Intel Xeon).", "r²SCAN+rVV10 elastic constants in VASP, 6 runs (100 atoms): 609 to 1,728 s each on 16 vCPUs (AMD EPYC, Intel Xeon).", "HSE06 levels in VASP, 4 runs (100 atoms): 159 to 295 s each on 16 vCPUs (AMD EPYC, Intel Xeon).", "r²SCAN optical spectrum in VASP, 4 runs (100 atoms): 382 to 583 s each on 16 vCPUs (AMD EPYC, Intel Xeon).", "r²SCAN response to a field in VASP, with no result: 100 s on 16 vCPUs (AMD EPYC)."]}